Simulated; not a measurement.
{"formula": "K2NdErSe4", "space_group": "P2/m", "property": "refractive index and optical absorption", "method": {"name": "r²SCAN+rVV10 by independent particles, moved to HSE06's gap, without excitons, local fields, phonons or spin–orbit coupling", "program": "our DFT code", "known_error": "We have no test with 4f electrons held in the core, and in our tests on 54 other crystals with direct gaps over 1.2 eV, it missed the refractive index measured below the gap by 3% on average."}, "notes": ["The 4f electrons of Nd and Er are held in the core, so every transition from or to them is missing, and the real crystal can absorb light below these onsets.", "The onsets share the error of HSE06's gap. In our tests on six semiconductors with 4f electrons in the core, HSE06's gap was narrower than the measured one, mostly an edge of absorption, by 0.35 eV on average and by up to 0.6.", "The remaining notes are on the crystal's structure and ground state.", "Nd and Er are calculated as trivalent, with their 4f electrons held in the core, so those moments and levels are left out. Their PAW files are pslibrary's, regenerated with an added f projector that was set by agreement with VASP.", "The gap in r²SCAN+rVV10 is usually too narrow, but the 4f levels that are left out, above all Pr's and Tb's, can really lie inside a wide gap, and make the real one narrower still."], "values": {"refractive_index_at_long_wavelengths": 2.29, "electronic_permittivity": 5.25, "refractive_index_at_589_nm": 2.45, "refractive_index_at_589_nm_by_polarisation": {"perpendicular to the ab plane": 2.32, "along b": 2.5, "along a": 2.51}, "birefringence_at_long_wavelengths": 0.136, "birefringence_at_589_nm": 0.191, "abbe_number": null, "onset_of_direct_absorption_at_1_per_μm_eV": 3.25, "onset_above_band_gap_eV": 0.62, "onset_of_direct_absorption_at_10_per_μm_eV": 3.45, "direct_absorption_at_589_nm_per_μm": 0, "efficiency_of_an_ideal_solar_cell_0.5_μm_thick_by_direct_absorption_percent": 3.1}, "structure": {"cell": {"a": 7.317, "b": 4.22, "c": 7.945, "beta": 107.85}, "sites": [["K", "1a", 0, 0, 0], ["K", "1e", 0.5, 0.5, 0], ["Nd", "1f", 0, 0.5, 0.5], ["Er", "1g", 0.5, 0, 0.5], ["Se", "2m", 0.2471, 0, 0.7122], ["Se", "2n", 0.2732, 0.5, 0.2924]], "relaxed_in": "r²SCAN+rVV10", "starting_structure": "a calculated one from the Alexandria database"}, "ground_state": {"method": "r²SCAN+rVV10", "program": "our DFT code", "energy_above_hull_meV_per_atom": 7, "magnetic_order_without_4f_moments": "none"}, "notes_on_the_results": {"notes": ["Every transition is moved up by 0.47 eV, which makes the least direct gap 2.64 eV, as in HSE06. That is also its band gap, to within 0.02 eV.", "The transition across r²SCAN+rVV10's least direct gap, at Γ, is weak: its Kane energy 2|p|²/m is 0.08 eV, as a mean over polarisations. That is summed over the 2 transitions within about 0.03 eV of the lowest. The first transition at that point whose mean Kane energy is 1 eV or more lies 0.75 eV higher.", "Direct absorption that is under 1 per μm, but can still matter in a thick piece, begins at the least direct gap of 2.64 eV.", "Some polarisation reaches 1 per μm at 3.19 eV, and at 3.35 eV all of them do, a spread of 0.17 eV. The first polarisation lies along b and the last at 5° from c, 90° apart.", "Up to 10 eV, the mean ε₂, smoothed by 0.1 eV, has peaks of 8.2 at 4.0 eV, 8.2 at 6.7 eV and 7.9 at 7.5 eV.", "The mean index rises by 0.1424 from 656 to 486 nm, for an Abbe number of 10.2, which doesn't count, since the crystal absorbs at or near those wavelengths.", "Sunlight (AM1.5G) offers 4.7 mA/cm² above the band gap of 2.63 eV, of which a film 500 nm thick on a mirror, with no reflection at its front, absorbs 1.5. With only the radiative loss of a perfect absorber with that gap, a film's efficiency would be 3.1%."]}, "run_times": {"this_property": ["Our DFT code, HSE06 single point with band energies (8 atoms, 48 k-points, bands at 3 k-points): 2.7 min on 16 vCPUs (Intel Xeon).", "Our DFT code, r²SCAN+rVV10 single point with independent-particle optics (8 atoms, 72 k-points, 36-point k-mesh for the optics, 104 bands, k·p interpolation between the k-points): 88 s on 4 vCPUs (Intel Xeon).", "Our DFT code, r²SCAN+rVV10 single point with independent-particle optics (8 atoms, 72 k-points, 1 k-point for the optics, 26 empty bands): 40 s on 4 vCPUs (Intel Xeon).", "Together these used 51 vCPU-minutes."]}}